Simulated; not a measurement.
{"formula": "ZnRhF6", "space_group": "P-31c", "property": "band gap", "method": {"name": "HSE06, without phonons or spin–orbit coupling", "program": "dft", "known_error": "In our one test on a magnet of a 4d or 5d metal HSE06's gap was about 2 eV wider than the measured one, and in 44 magnetic insulators of 3d metals it missed by 0.7 eV on average."}, "notes": ["An atomic sphere holds only a third to three quarters of a 4d or 5d ion's spin.", "The remaining notes are on the crystal's structure and ground state.", "r²SCAN can choose the wrong magnetic order, or give one to a crystal that really has none."], "caution": "The crystal's structure or ground state is in some doubt; see the notes after the results.", "structure": {"cell": {"a": 4.905, "c": 9.239}, "sites": [["Zn", "2c", "1/3", "2/3", 0.25], ["Rh", "2b", 0, 0, 0], ["F", "12i", 0.0113, 0.3227, 0.1218]], "relaxed_in": "r²SCAN", "starting_structure": "a calculated one from the Alexandria database"}, "values": {"band_gap_eV": 2.26, "gap_type": "indirect, but nearly direct", "valence_top_at": "M", "conduction_bottom_at": "Γ", "least_direct_gap_eV": 2.28, "least_direct_gap_at": "Γ", "sizes_of_the_largest_moments_within_atomic_spheres_μB": {"Rh": 0.62}}, "ground_state": {"method": "r²SCAN", "program": "dft", "energy_above_hull_meV_per_atom": 6, "band_gap_eV": 0.42, "magnetic_order": "antiferromagnetic"}, "notes_on_the_results": {"notes": ["The remaining notes are on the crystal's structure and ground state.", "The crystal lies 6 meV per atom above another structure of this formula, one from the Materials Project in space group R-3.", "The ground state leaves out spin–orbit coupling, which is strong on Rh, and can change or remove the moments, and with them the order and any gap."]}, "run_times": {"this_property": ["HSE06 single point with band energies (16 atoms, 48 k-points, bands at 4 k-points, spin-polarised): 46 s on 16 vCPUs (AMD EPYC)."]}}